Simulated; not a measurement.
{"title": "The residual resistivity of CoSi2 (fluorite) with O between the sites, 12.1 for each 100 of all its sites", "composition, at.%": {"Co": 29.7, "Si": 59.5, "O": 10.8}, "the perfect crystal": "CoSi2 (fluorite), Fm-3m (225)", "series": ["The residual resistivity of CoSi2 (fluorite) with O between the sites", "The residual resistivity of CoSi2 (fluorite) with defects, about 12 for each 100 of all the crystal's sites", "The residual resistivity of conductors with O between the sites, about 12 for each 100 of all the crystal's sites"], "method": "The Kubo–Greenwood formula, summed by our own script on the levels and velocities of plane-wave PAW DFT in VASP 6.6.1, in r²SCAN, PBEsol and LDA, all on structures that PBEsol relaxed at 520 eV on 2×2×2 k-points. Each method has one self-consistent run on each cell, on 8 other inequivalent k-points, at 400 eV, with a Gaussian smearing of 0.1 eV and the PBE PAW datasets O, Si and Co. These cells have no spin, since PBEsol, begun with parallel moments, had kept none over 0.15 μB by the end of its relaxation, though its iterations can lose weak ones. A periodic cell conducts perfectly by itself, so each one's conductivity, as a mean over directions, was summed with an added scattering rate η of 0.1 to 0.5 eV (a Lorentzian's half width), and fitted to 1/(ρ + aη) + cη. The result is the cells' mean ρ, and the extrapolation is our own. The atoms are at rest, so it leaves out phonons, as well as grain boundaries, surfaces, spin–orbit coupling and localisation beyond the cell.", "structures found by": "Three supercells of different shapes each had 69 Co and 138 Si sites. In each, 25 O atoms were put at random, but at least 2.45 Å apart, on images of one place. That place is the lowest that the learned potential PET-MAD found for a lone one, by relaxing it from 5 holes and points between neighbours. Each cell was shaken and relaxed on PET-MAD, and PBEsol then relaxed its atoms and its cell. The disorder is frozen in, and wasn't annealed. We didn't calculate whether the crystal would hold so much, or would hold it in this form, so a real film may instead have other defects, clusters or a second phase.", "our tests": "We compared about 680 of our results with about 3 defects for each 100 sites, in PBEsol, with the dilute limit by another method and program, which they needn't match exactly. In hosts with ample carriers, about 530 defects with no spin gave a median of 0.99 times that limit, with four fifths between 0.78 and 1.22 times, and all between 0.3 and 2.5. Another 70 weak scatterers, whose limit is under 5 µΩ·cm, gave 0.8 to 2.3 times, and 34 that were run with spin 0.2 to 1.9. In semimetals and other hosts with few carriers, 46 gave 0.1 to 3.3 times. That leaves out the cases that we call unresolved and ten whose guests lay in another place, and no larger amount was compared. The functionals share these errors, so their spread is no bound on them.", "lab check": "This method narrowly passed its lab check on crystals. r²SCAN (or PBEsol, for three with moments) was off by a factor of 1.32 on average, where our limit for passing is 1.35, against the measured residual resistivities of 21 crystals with 2 to 26% of vacancies or solutes. It gave 0.6 to 1.3 times the measured value, but 3.5 times for one nitride whose perfect crystal is unstable. It put in the right order all ten pairs that differ only in amount, and whose measured values differ by over 20%. None had interstitials or exchanged atoms, and none was of NiAl, TiN, Ru, Mo, Rh or Ir.", "results": {"r²SCAN": {"the same from each cell alone, µΩ·cm": [208, 168, 214], "the same from η of 0.2 to 0.6 eV, µΩ·cm": 198, "the same for the perfect crystal, which should give zero, µΩ·cm": 0.3, "states at the Fermi level, per eV and atom": 0.25, "the perfect crystal's states there": 0.31}, "PBEsol": {"the same from each cell alone, µΩ·cm": [198, 160, 202], "the same from η of 0.2 to 0.6 eV, µΩ·cm": 188, "the same for the perfect crystal, which should give zero, µΩ·cm": 0.4, "states at the Fermi level, per eV and atom": 0.27, "the perfect crystal's states there": 0.34}, "LDA": {"the same from each cell alone, µΩ·cm": [158, 200], "the same for the perfect crystal, which should give zero, µΩ·cm": 0.4, "states at the Fermi level, per eV and atom": 0.27, "the perfect crystal's states there": 0.34}}, "the methods' range, as % of their mean": 6, "the resistivity over the number of defects for each 100 of all the sites, µΩ·cm": {"r²SCAN": 16, "PBEsol": 15, "LDA": 15}, "each element's rough share of the states at the Fermi level within the atoms' spheres, in r²SCAN, %": {"Co": 76, "Si": 20, "O": 4}, "the relaxed cells, in PBEsol": {"density, g/cm³": 4.86, "the perfect crystal's density, g/cm³": 5.09, "swelling over the perfect crystal with as many sites, % by volume (unsure by 0.5 points or more)": 10.1, "a guest's mean number of host atoms within 1.25 times its distance from the second nearest": {"Si": 2.0, "Co": 1.3}, "the largest principal strain of any cell against the perfect crystal, at equal volumes, % (unsure by up to 2 points)": 1.3, "rms move of the atoms from their sites, Å": 0.28, "shortest and typical distance from an atom of the first element to the nearest of the second, Å": {"O–O": [2.39, 2.81], "O–Co": [1.83, 1.95], "O–Si": [1.67, 1.7], "Co–Co": [2.82, 3.65], "Co–Si": [2.09, 2.22], "Si–Si": [2.36, 2.54]}}, "the first cell": {"vectors, Å": [[5.533, -8.138, 8.27], [-11.066, -8.139, -2.758], [8.274, -8.119, -10.99]], "atoms, Å": [["O", 1.71, -3.82, 2.72], ["O", -1.56, -14.66, -8.23], ["O", 9.77, -16.25, -1.38], ["O", 9.86, -16.33, -4.19], ["O", 3.96, -12.71, -0.01], ["O", 0.11, -6.68, -1.01], ["O", -5.51, -11.99, 1.48], ["O", -2.83, -9.38, -3.92], ["O", 1.29, -20.33, -5.47], ["O", -0.15, -15.18, 1.65], ["O", 4.09, -5.28, -6.42], ["O", 3.58, -13.53, -9.84], ["O", -3.79, -12.11, -5.46], ["O", -4.58, -5.41, -1.26], ["O", 1.85, -10.89, -9.52], ["O", 6.04, -13.02, -4.23], ["O", -6.71, -9.77, -5.51], ["O", 4.16, -10.95, -6.48], ["O", 0.12, -4.22, -1.07], ["O", 1.34, -9.6, 2.75], ["O", 2.73, -14.87, -1.38], ["O", 6.69, -13.55, -1.75], ["O", 1.44, -5.39, -4.1], ["O", 7.05, -16.41, -0.83], ["O", 4.65, -10.99, -4.15], ["Si", 1.22, -14.98, -9.61], ["Si", 3.97, -12.61, -6.87], ["Si", 4.49, -12.2, -9.33], ["Si", 7.08, -9.39, -6.91], ["Si", 6.98, -9.48, -9.66], ["Si", -1.46, -14.9, -9.93], ["Si", 1.37, -17.56, -6.94], ["Si", 3.91, -15.06, -4.18], ["Si", 4.05, -15.04, -6.82], ["Si", 7.33, -11.86, -4.38], ["Si", 7.05, -12.11, -6.93], ["Si", -1.36, -17.59, -6.85], ["Si", -1.41, -17.53, -9.57], ["Si", 1.34, -14.92, -6.9], ["Si", 3.95, -17.59, -4.21], ["Si", 7.61, -14.97, -1.61], ["Si", 6.68, -14.54, -4.63], ["Si", 9.72, -12.11, -1.32], ["Si", 9.75, -12.14, -4.07], ["Si", 1.33, -17.59, -4.12], ["Si", 6.71, -17.62, -2.0], ["Si", 4.31, -6.96, -6.62], ["Si", 10.02, -14.6, -1.1], ["Si", 1.4, -20.37, -1.32], ["Si", 1.52, -20.16, -3.81], ["Si", 4.05, -17.74, -1.41], ["Si", -1.5, -12.16, -9.71], ["Si", 1.37, -9.56, -6.7], ["Si", -1.35, -14.92, -6.56], ["Si", 1.26, -12.3, -4.05], ["Si", 1.35, -12.27, -6.87], ["Si", 4.0, -9.43, -3.79], ["Si", 4.04, -9.29, -6.88], ["Si", -4.11, -14.97, -6.71], ["Si", -4.11, -14.92, -9.6], ["Si", -1.34, -12.21, -6.83], ["Si", 1.26, -14.97, -4.09], ["Si", 4.32, -12.01, -1.51], ["Si", 3.73, -12.48, -3.89], ["Si", 7.06, -9.4, -1.39], ["Si", 7.04, -9.38, -4.05], ["Si", -1.34, -14.96, -4.01], ["Si", 1.35, -17.67, -1.3], ["Si", 4.17, -15.01, 1.51], ["Si", 4.36, -15.26, -1.36], ["Si", 6.94, -12.14, 1.35], ["Si", 7.22, -12.02, -1.17], ["Si", -1.36, -17.52, -1.41], ["Si", -1.33, -17.59, -4.11], ["Si", 1.03, -14.92, -1.25], ["Si", 1.38, -6.83, -6.82], ["Si", -6.82, -12.19, -6.81], ["Si", 9.55, -11.83, 1.27], ["Si", -4.1, -9.53, -6.95], ["Si", -4.19, -12.09, -7.13], ["Si", -1.16, -9.55, -4.21], ["Si", -1.41, -9.58, -6.82], ["Si", 1.35, -7.09, -4.18], ["Si", -1.34, -12.27, -3.97], ["Si", 1.29, -9.54, -1.41], ["Si", 1.46, -9.7, -4.11], ["Si", 4.26, -6.79, -1.31], ["Si", 4.28, -6.83, -3.98], ["Si", -4.08, -12.27, -3.77], ["Si", -1.5, -14.91, -1.3], ["Si", 1.31, -12.23, 1.45], ["Si", 1.18, -12.24, -1.26], ["Si", 4.24, -9.47, 1.31], ["Si", 4.13, -9.51, -1.29], ["Si", -4.1, -14.91, -1.38], ["Si", -4.1, -14.96, -4.06], ["Si", -1.39, -12.2, -1.31], ["Si", 1.52, -15.0, 1.57], ["Si", 4.21, -12.09, 4.06], ["Si", 4.39, -12.04, 1.5], ["Si", 6.87, -9.28, 4.07], ["Si", 6.97, -9.43, 1.38], ["Si", -1.78, -14.71, 1.57], ["Si", 6.9, -11.85, 4.04], ["Si", -7.25, -9.17, -3.99], ["Si", -1.71, -17.4, 1.21], ["Si", -4.14, -6.69, -4.11], ["Si", -4.51, -9.65, -3.84], ["Si", -1.48, -6.92, -1.57], ["Si", -1.3, -6.85, -4.22], ["Si", 1.68, -3.77, -1.65], ["Si", -4.16, -12.18, -1.26], ["Si", -1.43, -9.42, 1.33], ["Si", -1.36, -9.51, -1.32], ["Si", 1.49, -6.8, 1.45], ["Si", 1.68, -7.02, -1.57], ["Si", -6.81, -12.16, -1.48], ["Si", -6.8, -12.25, -4.07], ["Si", -4.19, -9.49, -1.28], ["Si", -1.32, -12.12, 1.44], ["Si", 1.44, -9.57, 4.43], ["Si", 1.4, -9.5, 1.07], ["Si", 4.18, -6.79, 4.07], ["Si", 4.18, -6.82, 1.32], ["Si", -3.84, -12.23, 1.47], ["Si", -1.53, -14.82, 4.18], ["Si", -3.94, -3.9, -1.68], ["Si", 1.46, -12.25, 4.07], ["Si", 4.17, -9.49, 6.82], ["Si", 4.19, -9.43, 4.01], ["Si", -4.34, -14.84, 4.13], ["Si", -4.32, -14.85, 1.3], ["Si", -1.48, -12.17, 4.13], ["Si", -9.79, -9.38, -4.18], ["Si", -7.18, -6.82, -1.5], ["Si", -6.96, -9.46, -1.36], ["Si", 4.32, -15.02, -9.39], ["Si", -4.0, -6.95, -1.63], ["Si", 6.95, -12.18, -9.47], ["Si", -1.47, -3.9, -1.57], ["Si", -9.71, -9.43, -1.52], ["Si", -4.11, -9.44, 1.32], ["Si", 7.07, -14.95, -6.94], ["Si", -1.43, -6.78, 1.52], ["Si", 9.52, -11.95, -6.64], ["Si", 1.65, -4.21, 1.07], ["Si", 1.29, -17.54, -9.66], ["Si", 4.12, -20.26, -6.89], ["Si", 6.56, -17.93, -4.47], ["Si", -1.42, -9.47, 4.06], ["Si", 9.41, -14.7, -3.92], ["Si", 1.51, -6.76, 4.07], ["Si", 1.25, -20.39, -7.16], ["Si", -7.18, -12.1, 1.21], ["Si", 4.08, -17.62, -6.92], ["Si", 6.64, -20.38, -4.23], ["Si", 4.44, -9.75, -9.42], ["Si", 9.18, -17.85, -3.7], ["Si", 12.49, -14.94, -1.33], ["Si", 12.4, -14.9, -4.21], ["Si", 4.02, -20.37, -4.23], ["Si", -1.48, -14.92, -12.5], ["Si", 0.91, -12.31, -9.91], ["Co", -0.13, -16.27, -11.02], ["Co", 2.21, -13.61, -11.1], ["Co", 5.49, -10.89, -11.01], ["Co", -0.01, -18.95, -8.26], ["Co", 2.73, -16.26, -8.31], ["Co", 5.63, -13.58, -7.95], ["Co", 8.33, -10.67, -8.29], ["Co", 2.72, -18.88, -5.56], ["Co", 5.49, -16.24, -5.51], ["Co", 8.48, -13.52, -5.6], ["Co", 5.22, -18.97, -2.96], ["Co", 7.48, -16.16, -3.51], ["Co", 10.96, -13.61, -2.77], ["Co", -2.81, -13.56, -11.04], ["Co", -2.78, -16.26, -8.21], ["Co", 0.03, -13.46, -8.26], ["Co", 2.99, -10.88, -8.07], ["Co", 5.6, -8.13, -8.12], ["Co", 0.01, -16.29, -5.52], ["Co", 2.64, -13.64, -5.47], ["Co", 5.9, -10.68, -5.59], ["Co", 0.02, -18.98, -2.7], ["Co", 2.64, -16.38, -2.77], ["Co", 5.15, -13.82, -2.75], ["Co", 8.39, -10.81, -2.71], ["Co", 5.45, -16.37, 0.25], ["Co", 8.47, -13.64, 0.14], ["Co", -5.34, -13.65, -8.07], ["Co", -2.72, -10.91, -8.24], ["Co", -2.63, -13.68, -5.37], ["Co", -0.03, -10.96, -5.43], ["Co", 2.86, -8.17, -5.37], ["Co", -2.72, -16.26, -2.73], ["Co", -0.04, -13.62, -2.66], ["Co", 2.56, -10.97, -2.54], ["Co", 5.56, -8.21, -2.65], ["Co", -0.06, -16.39, 0.01], ["Co", 2.37, -13.69, 0.19], ["Co", 5.74, -10.72, -0.08], ["Co", 5.5, -13.55, 2.71], ["Co", 8.31, -10.8, 2.75], ["Co", -5.36, -10.99, -5.43], ["Co", -2.79, -8.15, -5.5], ["Co", -5.47, -13.6, -2.72], ["Co", -2.78, -10.91, -2.58], ["Co", 0.02, -8.3, -2.91], ["Co", 2.92, -5.43, -2.65], ["Co", -2.79, -13.52, 0.02], ["Co", -0.05, -10.81, 0.07], ["Co", 2.79, -8.17, 0.0], ["Co", -3.03, -16.04, 2.76], ["Co", -0.1, -13.47, 2.91], ["Co", 2.88, -10.91, 2.66], ["Co", 5.55, -8.09, 2.65], ["Co", 5.58, -10.67, 5.32], ["Co", -8.28, -10.79, -2.81], ["Co", -5.62, -8.1, -2.76], ["Co", -2.51, -5.41, -2.91], ["Co", -5.59, -10.71, -0.06], ["Co", -2.77, -8.05, -0.04], ["Co", -0.02, -5.44, 0.4], ["Co", -5.56, -13.54, 2.77], ["Co", -2.78, -10.79, 2.72], ["Co", -0.02, -8.13, 2.74], ["Co", 2.97, -5.48, 2.66], ["Co", -2.95, -13.55, 5.42], ["Co", -0.01, -10.9, 5.47], ["Co", 2.91, -8.17, 5.35], ["Co", 13.72, -16.23, -2.78]]}, "run_times": ["relaxations with the learned potential PET-MAD, and not DFT, 5 runs (55 to 232 atoms): 42 to 213 s each on 4 vCPUs (AMD EPYC).", "PBEsol test for moments, in VASP, 4 runs (207 to 232 atoms): 2,095 to 3,151 s each on 32 vCPUs (AMD EPYC).", "PBEsol relaxation, in VASP, 11 runs (207 to 232 atoms): 663 to 9,692 s each on 32 vCPUs (AMD EPYC, Intel Xeon).", "r²SCAN single point with optical matrix elements, in VASP, 6 runs (207 to 232 atoms): 1,421 to 5,446 s each on 32 vCPUs (AMD EPYC, Intel Xeon).", "PBEsol single point with optical matrix elements, in VASP, 6 runs (207 to 232 atoms): 939 to 3,962 s each on 32 vCPUs (AMD EPYC, Intel Xeon).", "LDA single point with optical matrix elements, in VASP, 6 runs (207 to 232 atoms): 1,078 to 3,544 s each on 32 vCPUs (AMD EPYC, Intel Xeon)."]}